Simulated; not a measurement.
{"formula": "Rh2IrSe6", "space_group": "C2/m", "property": "Mössbauer parameters", "of": {"nucleus": "193Ir"}, "method": {"name": "r²SCAN", "program": "dft", "known_error": "These runs use's own PAW data, which differ from the ground state's."}, "notes": ["Spin–orbit coupling is left out, which can move the gradients at and beside Ir. In our tests it moved some heavy elements' by next to nothing, and Bi's in Bi₂Se₃ by over half."], "structure": {"cell": {"a": 18.651, "b": 3.736, "c": 4.992, "beta": 90.01}, "sites": [["Rh", "4i", 0.3405, 0, 0.4885], ["Ir", "2a", 0, 0, 0], ["Se", "4i", 0.1225, 0, 0.801], ["Se", "4i", 0.2184, 0, 0.2616], ["Se", "4i", 0.4577, 0, 0.7103]], "relaxed_in": "r²SCAN", "starting_structure": "a calculated one from the Open Quantum Materials Database"}, "values": {"sites": {"Ir": {"isomer_shift_mm_per_s": -0.66, "quadrupole_splitting_mm_per_s": 1.59, "Vzz_1e21_V_per_m2": 9.91, "asymmetry": 0.5, "Vzz_axis": "at 52° to its shortest bond (to Se)"}}}, "ground_state": {"method": "r²SCAN", "program": "dft", "energy_above_hull_meV_per_atom": 13, "magnetic_order": "none"}, "notes_on_the_results": {"notes": ["The parameters are for atoms at rest. Velocities are for the γ ray of 73 keV. The splitting has the sign of eQVzz, for the ground level's tabulated quadrupole moment Q of +751 mb (Stone, IAEA, INDC(NDS)-0833, 2021).", "By Löwdin's projections in the DFT code, Ir's d orbitals hold 7.92 electrons, and dxy + dx²−y² − (dxz + dyz)/2 − dz² is +0.01, with z along the axis of Vzz. These counts move charge from anions to cations, so they compare only between sites with like neighbours, and to about 0.03 electron. A positive imbalance makes Vzz more positive, but uneven p orbitals, which aren't counted, often outweigh it.", "The isomer shift is against Ir metal, from the density at the nucleus by a straight line that is fitted to the measured shifts of 7 sites. So few sites make the known error itself unsure, and five of them are complex ions, which we calculated in salts of our own choice."]}, "run_times": {"this_property": ["r²SCAN single point with electric field gradients (9 atoms, 2,500 k-points): 32 s on 16 vCPUs (Intel Xeon).", "r²SCAN single point with electric field gradients on a coarser k-mesh as a check (9 atoms, 1,120 k-points): 93 s on 4 vCPUs (Intel Xeon).", "r²SCAN single point (9 atoms, 540 k-points): 18 s on 16 vCPUs (AMD EPYC).", "Together these used 20 vCPU-minutes."]}}